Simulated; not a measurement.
{"formula": "CaLaPdZn", "space_group": "Amm2", "property": "surface energy and work function", "of": {"face": "(1 0 0)", "terminations": ["LaZn, with CaPd at 2.16 Å beneath it as cut", "CaPd, with LaZn at 2.16 Å beneath it as cut"]}, "method": {"name": "r²SCAN on a slab", "program": "dft", "known_error": "In our r²SCAN tests, work functions were 0.2 eV too low on average and up to 0.7 (37 faces of 16 crystals), and five elements' mean surface energies within 21% of measurement; compounds' are untested."}, "notes": ["The surface stress is rough: in our test on one face of a metal, it went from 0.8 to 1.9 N/m with the mesh and the thickness.", "The cut breaks 12.6 Ca–La (3.90 to 3.93 Å), 8.4 Ca–Zn (3.09 Å), 8.4 La–Pd (3.07 Å) and 4.2 Pd–Zn (2.72 Å) bonds per nm², for the two new faces together.", "The slab's two sides differ, so its energy and stress are their means, and any pair of numbers is in the order of the terminations.", "The slab is bare and stoichiometric. A learned potential (PET-OMat) chose its cut and starting positions, from which r²SCAN relaxed it, with its middle held. A reconstruction may have been missed, and no other thickness was tried."], "structure": {"cell": {"a": 4.312, "b": 4.11, "c": 11.615}, "sites": [["Ca", "2a", 0, 0, 0], ["La", "2b", 0.5, 0, 0.2794], ["Pd", "2a", 0, 0, 0.7136], ["Zn", "2b", 0.5, 0, 0.5707]], "relaxed_in": "r²SCAN", "starting_structure": "a calculated one from the Alexandria database", "slab": {"atoms": 16, "thickness_A": 17.2, "surface_cell": {"a": 4.11, "b": 6.16, "gamma": 109.5}}}, "values": {"mean_surface_energy_J_per_m2": 0.88, "work_function_eV": [2.91, 2.99], "mean_tensile_surface_stress_averaged_over_directions_N_per_m": 0.9, "outer_atoms_move_out_from_slab_middle_A": [{"La": -0.12, "Zn": -0.03}, {"Ca": 0.11, "Pd": -0.24}]}, "ground_state": {"method": "r²SCAN", "program": "dft", "energy_above_hull_meV_per_atom": 21, "magnetic_order": "none"}, "run_times": {"this_property": ["The learned potential PET-OMat, first guess at the structure, which DFT may not use (4 atoms): 9 s on 4 vCPUs (AMD EPYC).", "The learned potential PET-OMat, screening and relaxations of candidate slabs, 3 runs (at most 112 atoms): from 29 s (1 face) to 1.9 min (12 faces) on 16 vCPUs, summing to 2.9 min.", "r²SCAN relaxation in a fixed cell, 4 runs (cell with vacuum): from 27 s (12 atoms, 81 k-points, 4 steps) to 2.1 min (32 atoms, 27 k-points, 6 steps) on 16 vCPUs (Intel Xeon), summing to 4.2 min.", "r²SCAN single point, 6 runs: from 22 s (4 atoms, 3,136 k-points) to 2.4 min (32 atoms, 65 k-points, cell with vacuum) on 16 vCPUs, summing to 6.3 min.", "r²SCAN single point, 2 runs (4 atoms): 56 s (2,184 k-points) and 62 s (1,989 k-points) on 4 vCPUs (Intel Xeon).", "Together these used 3.7 vCPU-hours.", "These runs were for 4 cuts of its faces together."]}}